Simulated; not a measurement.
{"formula": "Tl3AsSe3", "space_group": "R3m", "property": "relaxed structure and ground state", "method": {"name": "r²SCAN-L", "program": "VASP 6.6.1", "in_general": "The crystal is relaxed with density functional theory in VASP, a plane-wave PAW code, using r²SCAN-L, a meta-GGA functional that takes the density's Laplacian in place of the orbitals' kinetic energy, with spin. DFT starts from a learned potential's guess (PET-MAD or PET-OMat) where that lies near the starting structure, and from the starting structure too where the guess goes far. A few collinear magnetic orders are tried wherever a moment survives, and the relaxation keeps the starting symmetry unless such an order lowers it. All this is at 0 K, for perfectly ordered crystals, without zero-point energy, spin–orbit coupling, a Hubbard U or long-range dispersion forces. VASP gives the energies, forces and stresses, and our own optimiser moves the atoms and the cell, with the stress corrected for the finite cutoff. With moments it converges badly in VASP at these settings. In our tests on 16 small magnets a tenth of its runs failed, and only four crystals had a result after four or more hours on 16 CPUs. Four elements that it doesn't take here converged in it to energies that seem too low by over 0.1 eV per atom, and a compound could do the same.", "caveats": ["Spin–orbit coupling, which is left out, may narrow or close this gap. In our tests on 202 insulators with thallium, pooled over methods from PBE and r²SCAN to hybrids and G₀W₀, it took 0.15 eV off the gap in the median, and up to 1.0.", "In our tests this functional took one or more elements, which it isn't run on, to energies that seem too low by over 0.1 eV per atom. A compound could do the same."]}, "values": {"volume_Å3_per_atom": 30.47, "density_g_per_cm3": 7.2, "formation_energy_eV_per_atom": -0.397, "band_gap_eV": 0.98, "least_direct_gap_eV": 0.98, "magnetic_order": "none"}, "structure": {"cell": {"a": 10.151, "c": 7.17}, "sites": [["Tl", "9b", 0.1326, 0.8674, 0], ["As", "3a", 0, 0, 0.5923], ["Se", "9b", 0.1237, 0.8763, 0.4463]], "relaxed_in": "r²SCAN-L", "starting_structure": "a calculated one from the Materials Project", "before_relaxation": {"space_group": "R3m", "cell": {"a": 10.11, "c": 7.133}, "sites": [["Tl", "9b", 0.1321, 0.8679, 0], ["As", "3a", 0, 0, 0.5914], ["Se", "9b", 0.1235, 0.8765, 0.4455]]}}, "notes_on_the_results": {"notes": ["Relaxed Tl₃AsSe₃: space group R3m, 7 atoms in the primitive cell, 30.47 Å³ per atom, 7.20 g/cm³", "Neighbours: Tl has 5 Se (2 at 3.19, 1 at 3.20 and 2 at 3.59 Å) [1 more Se at 3.97 Å]. As has 3 Se at 2.41 Å [AsSe₃ trigonal pyramid]. Se has 1 As at 2.41 Å and 5 Tl (2 at 3.19, 1 at 3.20 and 2 at 3.59 Å). The shortest Tl–As distance is 3.74 Å and Tl–Tl 3.92 Å.", "Formation energy: −0.397 eV per atom, from hcp Tl (space group P6_3/mmc), grey As (space group R-3m) and trigonal Se (space group P3_121).", "Magnetism: no moments survive from a start with parallel spins.", "Band gap (r²SCAN-L): 0.98 eV, direct, at the zone-boundary point k = (0, 1, 0.5). Spin–orbit coupling, which is left out, may narrow or close this gap. In our tests on 202 insulators with thallium, pooled over methods from PBE and r²SCAN to hybrids and G₀W₀, it took 0.15 eV off the gap in the median, and up to 1.0. Here k is in the reciprocal axes of the conventional cell."]}, "run_times": {"this_calculation": ["VASP, r²SCAN-L single point (7 atoms, 3×3×3 k-mesh, spin-polarised, light settings): 2.1 min on 4 vCPUs (AMD EPYC).", "The learned potential PET-OMat, finite-difference Hessian to precondition DFT's relaxation, 2 runs (7 atoms): 8 to 11 s each on 4 vCPUs (AMD EPYC).", "VASP, r²SCAN-L relaxation (7 atoms, 3×3×3 k-mesh, 6 steps): 26 min on 4 vCPUs (AMD EPYC).", "VASP, r²SCAN-L relaxation (7 atoms, 5×5×5 k-mesh, 6 steps): 15 min on 16 vCPUs (Intel Xeon).", "VASP, r²SCAN-L single point with band energies (7 atoms, 54 k-points, bands at 53 k-points): 6.3 min on 4 vCPUs (AMD EPYC).", "Together these used 6.2 vCPU-hours."]}}